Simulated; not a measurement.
{"formula": "P4O6", "space_group": "P2_1/m", "property": "refractive index and optical absorption", "method": {"name": "r²SCAN+rVV10 by independent particles, moved to HSE06's gap, without excitons, local fields, phonons or spin–orbit coupling", "program": "dft", "known_error": "In our tests on three crystals of molecules or rare-gas atoms the refractive index was 6 to 9% too high, partly because their relaxed cells are denser than the measured ones."}, "notes": ["Local fields, which are strong in a molecule or a molecular ion, would lower the index most along its bonds, and can halve the birefringence.", "The onsets rest on HSE06's gap, which is too narrow in such crystals, and leave out excitons, which lower a real edge and so take back much of that error, or reverse it. In our two tests, that gap lay 0.3 and 0.4 eV above the measured edge of absorption.", "Coordinates of k are in the reciprocal axes of the conventional cell.", "The remaining notes are on the crystal's structure and ground state.", "A real form can lie above another if it is made at high pressure or temperature. DFT can also misrank two forms, as r²SCAN puts rutile above anatase, and hcp Co above bcc.", "In a crystal of molecules, the gap in r²SCAN+rVV10 was typically 35 to 45% narrower than by G₀W₀ in our tests."], "structure": {"cell": {"a": 6.221, "b": 7.692, "c": 6.603, "beta": 109.76}, "sites": [["P", "2e", 0.1613, 0.25, 0.3684], ["P", "2e", 0.7595, 0.25, 0.5141], ["P", "4f", 0.2568, 0.5586, 0.8789], ["O", "2e", 0.0383, 0.25, 0.5537], ["O", "2e", 0.6697, 0.25, 0.0091], ["O", "4f", 0.0241, 0.0858, 0.2193], ["O", "4f", 0.3179, 0.5856, 0.6568]], "relaxed_in": "r²SCAN+rVV10", "starting_structure": "a measured one from the Crystallography Open Database"}, "values": {"refractive_index_at_long_wavelengths": 1.8, "electronic_permittivity": 3.23, "refractive_index_at_589_nm": 1.84, "refractive_index_at_589_nm_by_polarisation": {"at 7° from c": 1.78, "along b": 1.79, "nearly perpendicular to the bc plane": 1.93}, "birefringence_at_long_wavelengths": 0.126, "birefringence_at_589_nm": 0.151, "abbe_number": 28, "onset_of_direct_absorption_at_1_per_μm_eV": 4.88, "onset_above_band_gap_eV": 0.06, "onset_of_direct_absorption_at_10_per_μm_eV": 4.99, "direct_absorption_at_589_nm_per_μm": 0, "efficiency_of_an_ideal_solar_cell_0.5_μm_thick_by_direct_absorption_percent": 0.0}, "ground_state": {"method": "r²SCAN+rVV10", "program": "dft", "energy_above_hull_meV_per_atom": 191, "magnetic_order": "none"}, "notes_on_the_results": {"notes": ["Every transition is moved up by 0.94 eV, which makes the least direct gap 4.88 eV, as in HSE06. The band gap in HSE06 is 4.82 eV, and without phonons nothing is absorbed between the two.", "The transition across r²SCAN+rVV10's least direct gap, at the zone-boundary point k = (0, 0, 0.5), is allowed: its Kane energy 2|p|²/m is 1.15 eV, as a mean over polarisations.", "Some polarisation reaches 1 per μm at 4.88 eV, and at 5.08 eV all of them do, a spread of 0.20 eV. The first polarisation lies nearly perpendicular to the bc plane and the last along c, 82° apart.", "Up to 12 eV, the mean ε₂, smoothed by 0.1 eV, has peaks of 3.7 at 5.3 eV, 2.6 at 6.7 eV, 2.9 at 7.5 eV and 2.3 at 10.7 eV.", "The remaining notes are on the crystal's structure and ground state.", "Its volume ends 10% smaller than in the measured structure from which it began. The calculation leaves out thermal and zero-point expansion.", "Another structure of this formula, one built by analogy in space group P2_1, whose strongest bonds, judged by their lengths, form layers, lies 26 meV per atom below the crystal."]}, "run_times": {"this_property": ["HSE06 single point with band energies (20 atoms, 20 k-points, bands at 7 k-points): 14 s on 16 vCPUs (AMD EPYC).", "r²SCAN+rVV10 single point with independent-particle optics (20 atoms, 60 k-points, 119 bands, k·p interpolation between the k-points): 61 s on 4 vCPUs (Intel Xeon).", "r²SCAN+rVV10 single point with independent-particle optics (20 atoms, 60 k-points, 1 k-point for the optics, 36 empty bands): 10 s on 16 vCPUs (Intel Xeon).", "Together these used 10 vCPU-minutes."]}}